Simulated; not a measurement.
{"material": "amorphous Al₅₅La₂₉Nb₁₆ oxide", "nominal_atomic_percent": {"Al": 20.68, "La": 10.9, "Nb": 6.02, "O": 62.41}, "how_its_cells_were_made": "The learned potential PET-MAD-S 1.6 cooled 6 melts of about 101 atoms (starting temperature 3600 to 3900 K) at 78 to 86 K/ps, with its pressure corrected to DFT's, to 45% of their starting temperature, and then to 300 K in a few ps. VASP, in r²SCAN+rVV10 without spin, then relaxed each glass's atoms and volume at 0 K. Springs kept the hot anions from pairing. So fast a quench leaves more disorder than a real glass has, and the composition may really crystallise or unmix.", "cells": 6, "density": {"method": "The volume that VASP's r²SCAN+rVV10 gave after the learned potential's quench.", "known_error": "It was 4% from the measured density (root mean square) in 45 oxide glasses and dense films.", "g_per_cm3": 4.58}, "thermal_conductivity": {"method": "Calculated by the harmonic theory of Allen and Feldman, in r²SCAN+rVV10 without spin, by our plane-wave PAW DFT code. That relaxed each cell's atoms again at its volume, to 0.003 eV/Å, and found its force constants by perturbation theory, at 500 eV and Γ. They were interpolated to 4×4×4 wavevectors, with the long-ranged forces of the Born charges. A mode's diffusivity sums its couplings to the others by the heat flux, and we gave that sum's delta function a Gaussian's standard deviation of 1.2 meV, which is four spacings of the lower half of the modes. The modes have Bose–Einstein statistics, and the structure is frozen at every temperature. Anharmonicity, the long free paths of sound waves, any electrons' heat and a film's interfaces are left out.", "known_error": "It usually reads low, and it failed its check on films. For about 55 bulk oxide glasses at room temperature, it gave a median 0.8 of the measured value, and 0.65 to 1.1 for eight in ten. About a quarter of those were measured as diffusivities, which we multiplied by our own heat capacities. For 19 oxide and nitride films the median was 0.8 too, but that range was 0.5 to 1.6, and it predicted the changes between one laboratory's films no better than assuming none. In–Zn and In–Ga–Zn oxides read 0.45 to 0.75, and no oxide of Hf or Zr could be checked. Other temperatures are nearly unchecked, and the cold values can be much lower still, as Si₃N₄'s was at 100 K.", "numerical_tests": "In tests on three to fourteen oxide cells each, other k-points, a higher cutoff or HSE06 moved the value at 300 K by under 2%. Twice the atoms moved Al₂O₃'s by 2%, and SiO₂'s by −1 ± 8%. VASP's force constants, with our own sum, agreed within 3% in two cells.", "cautions": ["Some of these results are doubtful; see the notes after them."], "at_300_k_w_per_m_k": 0.869, "its_standard_error_over_the_cells": 0.01, "by_cell_at_300_k_w_per_m_k": {"1": 0.914, "2": 0.867, "3": 0.842, "4": 0.881, "5": 0.852, "6": 0.862}, "thermal_diffusivity_at_300_k_mm2_per_s": 0.386, "by_temperature_w_per_m_k": {"100 K": 0.411, "150 K": 0.584, "200 K": 0.71, "250 K": 0.803, "300 K": 0.869, "400 K": 0.955, "500 K": 1.0, "600 K": 1.03}, "notes_on_the_results": {"cautions": ["In cell 3, some interpolated modes away from Γ are imaginary, and are left out."]}}, "minimum_thermal_conductivity": {"method": "Cahill and Pohl's formula, for comparison, with the speeds of sound from Voigt's averages of VASP's r²SCAN+rVV10 elastic constants. For those a learned potential proposed how the ions follow a strain.", "known_error": "For about 75 oxides and nitrides, the value at 300 K was a median 1.0 times the measured one, and 0.7 to 1.6 for eight in ten. Such cells' Young's moduli average about a fifth under the measured ones, so the speeds are probably a tenth low.", "longitudinal_and_transverse_speeds_km_per_s": [5.55, 2.89], "at_300_k_w_per_m_k": 1.0, "at_high_temperature_w_per_m_k": 1.1}, "thermodynamics": {"method": "Our harmonic sums over the same r²SCAN+rVV10 modes of our DFT code, at constant volume.", "known_error": "They weren't checked against measurements. They leave out anharmonicity, expansion, the glass transition and the configurational entropy.", "heat_capacity_j_per_g_k": {"100 K": 0.194, "150 K": 0.296, "200 K": 0.378, "250 K": 0.442, "300 K": 0.492, "400 K": 0.558, "500 K": 0.597, "600 K": 0.622}, "vibrational_entropy_at_300_k_j_per_k_and_mole_of_atoms": 18.3, "zero_point_energy_mev_per_atom": 76.3}, "vibrations": {"method": "Our sums over the same harmonic r²SCAN+rVV10 modes and Allen–Feldman diffusivities of our DFT code, with the cells pooled. A participation ratio is 1 where all atoms share a mode's energy equally.", "known_error": "They weren't checked against measurements. In four cells of various glasses, VASP's wavenumbers agreed within about 5 cm⁻¹ (root mean square). So small a cell describes the lowest band poorly, and overstates a localised mode's participation ratio.", "columns": ["per cent of the modes", "their mean diffusivity in mm²/s", "per cent of the conductivity at 300 K", "their mean participation ratio at Γ", "per cent of the infrared intensity at Γ, by the Born charges of every cell"], "by_wavenumber_per_cm": {"0 to 100": [8.5, 0.601, 18.2, 0.17, 1.5], "100 to 200": [15.9, 0.424, 23.4, 0.34, 6.9], "200 to 300": [15.7, 0.396, 20.0, 0.45, 8.2], "300 to 400": [14.4, 0.385, 16.1, 0.43, 13.0], "400 to 500": [11.2, 0.335, 9.5, 0.37, 11.5], "500 to 600": [8.9, 0.27, 5.0, 0.3, 15.2], "600 to 700": [8.7, 0.251, 3.7, 0.26, 17.2], "700 to 800": [8.2, 0.223, 2.5, 0.21, 15.1], "800 to 900": [6.3, 0.204, 1.4, 0.15, 8.2], "900 to 1000": [2.1, 0.138, 0.3, 0.07, 2.8], "1000 to 1100": [0.1, 0.017, 0.0, 0.02, 0.2]}}, "dielectric_response": {"method": "Perturbation theory in r²SCAN+rVV10 by our DFT code, on a shifted 2×2×2 mesh, with the ions' part from the harmonic modes at Γ. One soft mode can dominate that part in a cell, so these are medians over every cell.", "known_error": "These weren't themselves checked against measurements. In 356 oxide cells both constants were a median 2% above those of a method in VASP, whose static constant erred by about 25% against measured oxides. That one was 1.6 to 1.8 times too high for five of nine films with much La or Zr, and only 0.4 to 0.6 of the four highest measured constants, those of Nb₂O₅, SrTa₂O₆, LaLuO₃ and a bismuth borate.", "electronic_dielectric_constant": 3.57, "static_dielectric_constant": 16.2, "mean_born_charges_e": {"Al": 2.8, "La": 4.11, "Nb": 5.17, "O": -2.14}}, "run_times": ["r²SCAN+rVV10 relaxation, perturbation theory with a field and Allen–Feldman sums in our DFT code, 6 runs (101 atoms): 473 to 530 s each on 16 vCPUs (AMD EPYC)."]}